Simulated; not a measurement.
{"formula": "CsAgO2", "space_group": "Cmcm", "property": "band gap", "method": {"name": "HSE06, without phonons or spin–orbit coupling, but for the values that name the coupling", "program": "dft", "known_error": "In our one test on a compound with trivalent Cu, Ag or Au, the mixed-valent AgO, HSE06's gap was a few tenths of an eV narrower than the measured one, though it often overstates other metals' gaps between d levels."}, "notes": ["If this gap lies between the filled and the empty d levels of Ag, excitations within that shell can absorb light far below it.", "HSE06's band edges were sought on its k-mesh, at points where the ground state's bands lie at or near their edges, and where its own levels pointed to a narrower gap. So a place that symmetry doesn't fix is usually taken from those bands, and is only rough.", "Coordinates of k are in the reciprocal axes of the conventional cell."], "values": {"band_gap_eV": 2.78, "gap_type": "indirect", "valence_top_at": "Γ", "conduction_bottom_at": "near k = (0, 0.92, 0.46)", "least_direct_gap_eV": 3.06, "least_direct_gap_at": "near k = (0, 0, 0.21)", "band_gap_with_spin_orbit_eV": 2.78}, "structure": {"cell": {"a": 5.099, "b": 12.719, "c": 5.965}, "sites": [["Cs", "4c", 0, 0.1956, 0.25], ["Ag", "4c", 0, 0.4976, 0.25], ["O", "8f", 0, 0.395, 0.5048]], "relaxed_in": "r²SCAN", "starting_structure": "a calculated one from the Materials Project"}, "ground_state": {"method": "r²SCAN", "program": "dft", "energy_above_hull_meV_per_atom": 0, "band_gap_eV": 1.51, "magnetic_order": "none"}, "notes_on_the_results": {"notes": ["Spin–orbit coupling doesn't change the gap in r²SCAN on this structure, and so is taken not to change HSE06's.", "In hindsight, the test on AgO probably shows no error of HSE06's."]}, "run_times": {"this_property": ["HSE06 single point with band energies (8 atoms, 48 k-points, bands at 5 k-points): 22 s on 16 vCPUs (Intel Xeon).", "r²SCAN+SOC single point with band energies (8 atoms, 48 k-points, with a search for the band edges over many further k-points): 12 s on 16 vCPUs (Intel Xeon).", "Together these used 9.1 vCPU-minutes.", "Of these, the runs added for a study of the band edges with spin–orbit coupling (methods run: r²SCAN+SOC) used 3.2 vCPU-minutes.", "A calculation may also rest on runs that weren't added for it."]}}